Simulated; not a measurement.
{"series": "Crystals in Pm-3m with 1 Ru and 1 X in the primitive cell: Hall coefficients", "what_changes": "the element X, and at times its site or the structure's type", "about": "These values are gathered from the members' own records, and the series may have further members that aren't given here. A pair of members is compared in the methods that have both. The methods disagree on it if two put it in opposite orders, each by more than any stated margin, and it's otherwise too close to tell if one is within that margin. Signs are counted likewise. A percentage is null where the mean size is within the margin. Agreement between methods doesn't show that they're right.", "quantities": [{"quantity": "the mean weak-field Hall coefficient at 295 K, for equal mean free paths, in 1e-10 m³/C", "methods_and_checks": ["Plane-wave PAW DFT, on perfect crystals at zero pressure, some of which may really be disordered, or stable only at another pressure or temperature. The main method is r²SCAN. Every method takes the main one's 0 K lattice. The transport is semiclassical, and the scattering isn't calculated: all states are assumed to have equal paths. The mean is a third of the Hall tensor's trace, and is negative for electrons. Our Hall coefficients missed their lab check, which was fixed beforehand for equal paths. In 15 nonmagnetic compounds at room temperature, two of them silicides and none an aluminide, the main method's differed from the measured ones by a median 59%, with one sign wrong, and 5 of 14 elements' signs were wrong too. For equal times the compounds' differed by 57%, with no sign wrong. With the phonons' own scattering they differed by 39%, with no sign wrong, in the 14 that gave a value. Most of the measurements are of films or were read off figures, and three doubtful ones were left out. Other studies of three of our worst misses, which we looked for only afterwards, differ from those used by up to tenfold and lie nearer to ours, so these figures may overstate our errors up to twofold."], "members": [{"member": "RuAl (Pm-3m)", "note": "In HSE06 the program warned of a possible lower state, with a gap or unpaired spins, though true metals can get that warning too. None was searched for.", "r²SCAN": 1.4, "PBEsol": 1.39, "LAK": 1.42, "HSE06": 1.58, "r²SCAN with spin–orbit coupling": 1.4}, {"member": "RuSi (Pm-3m)", "note": "The mean Hall coefficient's sign depends on the scattering: r²SCAN's for equal paths is the opposite of that for the phonons' own scattering in r²SCAN, PBEsol and RPBE, and so may be wrong.", "r²SCAN": -2.56, "PBEsol": -2.13, "LAK": -1.62, "HSE06": -2.05, "r²SCAN with spin–orbit coupling": -3.58}, {"member": "ScRu (Pm-3m)", "note": "In HSE06 the program warned of a possible lower state, with a gap or unpaired spins, though true metals can get that warning too. None was searched for.", "r²SCAN": 0.904, "PBEsol": 0.929, "LAK": 0.883, "HSE06": 0.629, "r²SCAN with spin–orbit coupling": 0.895}, {"member": "TiRu (Pm-3m)", "note": "In r²SCAN its bands' parts of the mean Hall coefficient for equal paths nearly cancel, so unequal scattering could change even its sign.", "r²SCAN": 2.21, "PBEsol": 1.98, "LAK": 2.46, "HSE06": 3.28, "r²SCAN with spin–orbit coupling": 2.18}, {"member": "RuGa (Pm-3m)", "note": "In HSE06 the program warned of a possible lower state, with a gap or unpaired spins, though true metals can get that warning too. None was searched for.", "r²SCAN": 1.45, "PBEsol": 1.33, "LAK": 1.51, "HSE06": 1.74, "r²SCAN with spin–orbit coupling": 1.44}, {"member": "ZrRu (Pm-3m)", "r²SCAN": 2.66, "PBEsol": 1.85, "LAK": 2.7, "HSE06": 3.01, "r²SCAN with spin–orbit coupling": 2.66}, {"member": "LuRu (Pm-3m)", "note": "In HSE06 the program warned of a possible lower state, with a gap or unpaired spins, though true metals can get that warning too. None was searched for.", "r²SCAN": 1.08, "PBEsol": 1.15, "LAK": 0.985, "HSE06": 0.758, "r²SCAN with spin–orbit coupling": 1.06}, {"member": "HfRu (Pm-3m)", "r²SCAN": 4.21, "PBEsol": 2.25, "LAK": 4.82, "HSE06": 5.11, "r²SCAN with spin–orbit coupling": 4.12}], "agreement": {"margin": 0.05, "all methods": {"on_each_member's_sign": {"agree": 8, "disagree": 0}, "on_each_pair's_order": {"agree": 26, "disagree": 2}}, "PBEsol against r²SCAN": {"on_each_member's_sign": {"agree": 8, "disagree": 0}, "on_each_pair's_order": {"agree": 26, "disagree": 1, "too_close_to_tell": 1}, "mean_difference": -0.326, "mean_absolute_difference_as_percent_of_the_mean_size": 22.2, "mean_absolute_difference_in_changes_between_members_as_percent_of_their_mean_size": 36.9}, "LAK against r²SCAN": {"on_each_member's_sign": {"agree": 8, "disagree": 0}, "on_each_pair's_order": {"agree": 27, "disagree": 0, "too_close_to_tell": 1}, "mean_difference": 0.226, "mean_absolute_difference_as_percent_of_the_mean_size": 12.4, "mean_absolute_difference_in_changes_between_members_as_percent_of_their_mean_size": 18.6}, "HSE06 against r²SCAN": {"on_each_member's_sign": {"agree": 8, "disagree": 0}, "on_each_pair's_order": {"agree": 26, "disagree": 1, "too_close_to_tell": 1}, "mean_difference": 0.338, "mean_absolute_difference_as_percent_of_the_mean_size": 23.7, "mean_absolute_difference_in_changes_between_members_as_percent_of_their_mean_size": 28.0}, "r²SCAN with spin–orbit coupling against r²SCAN": {"on_each_member's_sign": {"agree": 8, "disagree": 0}, "on_each_pair's_order": {"agree": 27, "disagree": 0, "too_close_to_tell": 1}, "mean_difference": -0.147, "mean_absolute_difference_as_percent_of_the_mean_size": 7.2, "mean_absolute_difference_in_changes_between_members_as_percent_of_their_mean_size": 12.9}}}, {"quantity": "the mean weak-field Hall coefficient at 295 K, for equal relaxation times, in 1e-10 m³/C", "methods_and_checks": ["Plane-wave PAW DFT, on perfect crystals at zero pressure, some of which may really be disordered, or stable only at another pressure or temperature. The main method is r²SCAN. Every method takes the main one's 0 K lattice. The transport is semiclassical, and the scattering isn't calculated: all states are assumed to have equal times. The mean is a third of the Hall tensor's trace, and is negative for electrons. Our Hall coefficients missed their lab check, which was fixed beforehand for equal paths. In 15 nonmagnetic compounds at room temperature, two of them silicides and none an aluminide, the main method's differed from the measured ones by a median 59%, with one sign wrong, and 5 of 14 elements' signs were wrong too. For equal times the compounds' differed by 57%, with no sign wrong. With the phonons' own scattering they differed by 39%, with no sign wrong, in the 14 that gave a value. Most of the measurements are of films or were read off figures, and three doubtful ones were left out. Other studies of three of our worst misses, which we looked for only afterwards, differ from those used by up to tenfold and lie nearer to ours, so these figures may overstate our errors up to twofold."], "members": [{"member": "RuAl (Pm-3m)", "note": "In HSE06 the program warned of a possible lower state, with a gap or unpaired spins, though true metals can get that warning too. None was searched for.", "r²SCAN": 1.17, "PBEsol": 1.19, "LAK": 1.15, "HSE06": 1.17, "r²SCAN with spin–orbit coupling": 1.26}, {"member": "RuSi (Pm-3m)", "note": "The mean Hall coefficient's sign depends on the scattering: r²SCAN's for equal paths is the opposite of that for the phonons' own scattering in r²SCAN, PBEsol and RPBE, and so may be wrong.", "r²SCAN": -1.28, "PBEsol": -1.36, "LAK": -0.638, "HSE06": -0.526, "r²SCAN with spin–orbit coupling": -1.32}, {"member": "ScRu (Pm-3m)", "note": "In HSE06 the program warned of a possible lower state, with a gap or unpaired spins, though true metals can get that warning too. None was searched for.", "r²SCAN": 0.452, "PBEsol": 0.458, "LAK": 0.477, "HSE06": 0.495, "r²SCAN with spin–orbit coupling": 0.469}, {"member": "TiRu (Pm-3m)", "note": "In r²SCAN its bands' parts of the mean Hall coefficient for equal paths nearly cancel, so unequal scattering could change even its sign.", "r²SCAN": 4.76, "PBEsol": 4.14, "LAK": 5.19, "HSE06": 7.33, "r²SCAN with spin–orbit coupling": 4.7}, {"member": "RuGa (Pm-3m)", "note": "In HSE06 the program warned of a possible lower state, with a gap or unpaired spins, though true metals can get that warning too. None was searched for.", "r²SCAN": 1.38, "PBEsol": 1.26, "LAK": 1.4, "HSE06": 1.45, "r²SCAN with spin–orbit coupling": 1.44}, {"member": "ZrRu (Pm-3m)", "r²SCAN": 3.42, "PBEsol": 2.8, "LAK": 3.88, "HSE06": 4.8, "r²SCAN with spin–orbit coupling": 3.39}, {"member": "LuRu (Pm-3m)", "note": "In HSE06 the program warned of a possible lower state, with a gap or unpaired spins, though true metals can get that warning too. None was searched for.", "r²SCAN": 0.462, "PBEsol": 0.444, "LAK": 0.576, "HSE06": 0.592, "r²SCAN with spin–orbit coupling": 0.493}, {"member": "HfRu (Pm-3m)", "r²SCAN": 4.65, "PBEsol": 3.21, "LAK": 6.18, "HSE06": 7.94, "r²SCAN with spin–orbit coupling": 4.09}], "agreement": {"margin": 0.05, "all methods": {"on_each_member's_sign": {"agree": 8, "disagree": 0}, "on_each_pair's_order": {"agree": 26, "disagree": 1, "too_close_to_tell": 1}}, "PBEsol against r²SCAN": {"on_each_member's_sign": {"agree": 8, "disagree": 0}, "on_each_pair's_order": {"agree": 27, "disagree": 0, "too_close_to_tell": 1}, "mean_difference": -0.359, "mean_absolute_difference_as_percent_of_the_mean_size": 16.6, "mean_absolute_difference_in_changes_between_members_as_percent_of_their_mean_size": 21.0}, "LAK against r²SCAN": {"on_each_member's_sign": {"agree": 8, "disagree": 0}, "on_each_pair's_order": {"agree": 26, "disagree": 1, "too_close_to_tell": 1}, "mean_difference": 0.4, "mean_absolute_difference_as_percent_of_the_mean_size": 18.4, "mean_absolute_difference_in_changes_between_members_as_percent_of_their_mean_size": 21.5}, "HSE06 against r²SCAN": {"on_each_member's_sign": {"agree": 8, "disagree": 0}, "on_each_pair's_order": {"agree": 26, "disagree": 1, "too_close_to_tell": 1}, "mean_difference": 1.03, "mean_absolute_difference_as_percent_of_the_mean_size": 46.9, "mean_absolute_difference_in_changes_between_members_as_percent_of_their_mean_size": 55.6}, "r²SCAN with spin–orbit coupling against r²SCAN": {"on_each_member's_sign": {"agree": 8, "disagree": 0}, "on_each_pair's_order": {"agree": 27, "disagree": 0, "too_close_to_tell": 1}, "mean_difference": -0.0615, "mean_absolute_difference_as_percent_of_the_mean_size": 5.1, "mean_absolute_difference_in_changes_between_members_as_percent_of_their_mean_size": 7.5}}}, {"quantity": "the mean weak-field Hall coefficient at 295 K, for the phonons' own scattering, in 1e-10 m³/C", "methods_and_checks": ["Plane-wave PAW DFT, on perfect crystals at zero pressure, some of which may really be disordered, or stable only at another pressure or temperature. The main method is r²SCAN. The linearised Boltzmann equation was solved at 295 K, at each functional's own 0 K lattice and without spin–orbit coupling, with harmonic phonons and their couplings from density-functional perturbation theory. It leaves out thermal expansion, anharmonicity, defects and all other scattering. The mean is a third of the Hall tensor's trace, and is negative for electrons. Our Hall coefficients missed their lab check, which was fixed beforehand for equal paths. In 15 nonmagnetic compounds at room temperature, two of them silicides and none an aluminide, the main method's differed from the measured ones by a median 59%, with one sign wrong, and 5 of 14 elements' signs were wrong too. For equal times the compounds' differed by 57%, with no sign wrong. With the phonons' own scattering they differed by 39%, with no sign wrong, in the 14 that gave a value. Most of the measurements are of films or were read off figures, and three doubtful ones were left out. Other studies of three of our worst misses, which we looked for only afterwards, differ from those used by up to tenfold and lie nearer to ours, so these figures may overstate our errors up to twofold."], "members": [{"member": "RuAl (Pm-3m)", "note": "In HSE06 the program warned of a possible lower state, with a gap or unpaired spins, though true metals can get that warning too. None was searched for.", "r²SCAN": 1.34, "PBEsol": 1.33, "RPBE": 1.4}, {"member": "RuSi (Pm-3m)", "note": "In PBEsol the resistivity hadn't converged with the scattering's mesh.", "r²SCAN": 3.77, "PBEsol": 3.46, "RPBE": 3.17}, {"member": "ScRu (Pm-3m)", "note": "In HSE06 the program warned of a possible lower state, with a gap or unpaired spins, though true metals can get that warning too. None was searched for.", "r²SCAN": 0.779, "PBEsol": 0.86, "RPBE": 0.877}, {"member": "TiRu (Pm-3m)", "r²SCAN": 9.32, "PBEsol": 7.72, "RPBE": 9.2}, {"member": "RuGa (Pm-3m)", "note": "In HSE06 the program warned of a possible lower state, with a gap or unpaired spins, though true metals can get that warning too. None was searched for.", "r²SCAN": 1.5, "PBEsol": 1.49, "RPBE": 1.56}, {"member": "ZrRu (Pm-3m)", "r²SCAN": 10.4, "PBEsol": 8.91, "RPBE": 10.6}, {"member": "LuRu (Pm-3m)", "note": "In HSE06 the program warned of a possible lower state, with a gap or unpaired spins, though true metals can get that warning too. None was searched for.", "r²SCAN": 0.972, "PBEsol": 1.15, "RPBE": 1.12}, {"member": "HfRu (Pm-3m)", "r²SCAN": 14.5, "PBEsol": 11.6, "RPBE": 14.7}], "agreement": {"margin": 0.05, "all methods": {"on_each_member's_sign": {"agree": 8, "disagree": 0}, "on_each_pair's_order": {"agree": 28, "disagree": 0}}, "PBEsol against r²SCAN": {"on_each_member's_sign": {"agree": 8, "disagree": 0}, "on_each_pair's_order": {"agree": 28, "disagree": 0}, "mean_difference": -0.758, "mean_absolute_difference_as_percent_of_the_mean_size": 15.5, "mean_absolute_difference_in_changes_between_members_as_percent_of_their_mean_size": 20.5}, "RPBE against r²SCAN": {"on_each_member's_sign": {"agree": 8, "disagree": 0}, "on_each_pair's_order": {"agree": 28, "disagree": 0}, "mean_difference": 0.00575, "mean_absolute_difference_as_percent_of_the_mean_size": 3.5, "mean_absolute_difference_in_changes_between_members_as_percent_of_their_mean_size": 4.4}}}, {"quantity": "the transverse magnetoresistance at 295 K, in 10 T and for a path of 10 nm, in %", "methods_and_checks": ["Plane-wave PAW DFT, on perfect crystals at zero pressure, some of which may really be disordered, or stable only at another pressure or temperature. The main method is r²SCAN. Every method takes the main one's 0 K lattice. The transport is semiclassical, and the scattering isn't calculated: all states are assumed to have equal paths. It's a mean over three axes at right angles, and has no lab check."], "members": [{"member": "RuAl (Pm-3m)", "note": "In HSE06 the program warned of a possible lower state, with a gap or unpaired spins, though true metals can get that warning too. None was searched for.", "r²SCAN": 0.44, "PBEsol": 0.4, "LAK": 0.51, "HSE06": 0.59, "r²SCAN with spin–orbit coupling": 0.31}, {"member": "RuSi (Pm-3m)", "r²SCAN": 2.6, "PBEsol": 3.0, "LAK": 1.9, "HSE06": 1.8, "r²SCAN with spin–orbit coupling": 2.9}, {"member": "ScRu (Pm-3m)", "note": "In HSE06 the program warned of a possible lower state, with a gap or unpaired spins, though true metals can get that warning too. None was searched for.", "r²SCAN": 0.81, "PBEsol": 0.71, "LAK": 0.93, "HSE06": 0.88, "r²SCAN with spin–orbit coupling": 0.54}, {"member": "TiRu (Pm-3m)", "r²SCAN": 0.49, "PBEsol": 0.48, "LAK": 0.49, "HSE06": 0.55, "r²SCAN with spin–orbit coupling": 0.48}, {"member": "RuGa (Pm-3m)", "note": "In HSE06 the program warned of a possible lower state, with a gap or unpaired spins, though true metals can get that warning too. None was searched for.", "r²SCAN": 0.34, "PBEsol": 0.32, "LAK": 0.35, "HSE06": 0.42, "r²SCAN with spin–orbit coupling": 0.25}, {"member": "ZrRu (Pm-3m)", "r²SCAN": 0.87, "PBEsol": 0.96, "LAK": 0.73, "HSE06": 0.71, "r²SCAN with spin–orbit coupling": 0.86}, {"member": "LuRu (Pm-3m)", "note": "In HSE06 the program warned of a possible lower state, with a gap or unpaired spins, though true metals can get that warning too. None was searched for.", "r²SCAN": 0.81, "PBEsol": 0.62, "LAK": 1.0, "HSE06": 1.0, "r²SCAN with spin–orbit coupling": 0.67}, {"member": "HfRu (Pm-3m)", "r²SCAN": 1.1, "PBEsol": 1.2, "LAK": 1.0, "HSE06": 0.98, "r²SCAN with spin–orbit coupling": 1.1}], "agreement": {"margin": 0.01, "all methods": {"on_each_member's_sign": {"agree": 8, "disagree": 0}, "on_each_pair's_order": {"agree": 23, "disagree": 5}}, "PBEsol against r²SCAN": {"on_each_member's_sign": {"agree": 8, "disagree": 0}, "on_each_pair's_order": {"agree": 27, "disagree": 0, "too_close_to_tell": 1}, "mean_difference": 0.0287, "mean_absolute_difference_as_percent_of_the_mean_size": 12.7, "mean_absolute_difference_in_changes_between_members_as_percent_of_their_mean_size": 27.3}, "LAK against r²SCAN": {"on_each_member's_sign": {"agree": 8, "disagree": 0}, "on_each_pair's_order": {"agree": 23, "disagree": 3, "too_close_to_tell": 2}, "mean_difference": -0.0688, "mean_absolute_difference_as_percent_of_the_mean_size": 17.8, "mean_absolute_difference_in_changes_between_members_as_percent_of_their_mean_size": 39.7}, "HSE06 against r²SCAN": {"on_each_member's_sign": {"agree": 8, "disagree": 0}, "on_each_pair's_order": {"agree": 23, "disagree": 4, "too_close_to_tell": 1}, "mean_difference": -0.0663, "mean_absolute_difference_as_percent_of_the_mean_size": 21.8, "mean_absolute_difference_in_changes_between_members_as_percent_of_their_mean_size": 44.9}, "r²SCAN with spin–orbit coupling against r²SCAN": {"on_each_member's_sign": {"agree": 8, "disagree": 0}, "on_each_pair's_order": {"agree": 27, "disagree": 0, "too_close_to_tell": 1}, "mean_difference": -0.0438, "mean_absolute_difference_as_percent_of_the_mean_size": 12.7, "mean_absolute_difference_in_changes_between_members_as_percent_of_their_mean_size": 25.3}}}]}